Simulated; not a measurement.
{"formula": "Cs3Ni2Cl8", "space_group": "C2", "property": "electric field gradients and quadrupole couplings", "method": {"name": "r²SCAN+U+rVV10 (U = 2.4 eV on Ni)", "program": "our DFT code", "known_error": "In our tests on 74 crystals, none a known magnet or with a U, 83 quadrupole couplings lay typically 10% from the measured ones, but small ones can be far off, and in four salts with nearly degenerate d orbitals Fe's Mössbauer splittings were mostly 1.6 to 3 times too large."}, "notes": ["The gradients are for atoms at rest. Vzz is the tensor's principal value of largest size. A coupling is the size of eQVzz/h, for the isotope's tabulated quadrupole moment Q (Stone, IAEA, INDC(NDS)-0833, 2021). A site's number counts its element's sites in the structure's order.", "The gradient at Ni is less sure than the known error says. In our repeats of gradients over 0.3 × 10²¹ V/m² that passed our other checks, our DFT code's and VASP's sizes differed by over a quarter at 17 of 48 sites of Ni and 12 of 44 of Ir, against 4% of all others.", "The gradients are those of the magnetic state, whose order, uneven filling of the orbitals or slight distortion can give a site a gradient or an asymmetry that the structure's symmetry forbids. Where it makes a site's atoms differ, the largest is given. An NQR line leaves out the hyperfine field of that order, which would split it.", "The remaining notes are on the crystal's structure and ground state.", "r²SCAN+U+rVV10 can choose the wrong magnetic order, or give one to a crystal that really has none.", "With a U, an order of the d orbitals can distort a crystal far more than it really does."], "caution": "Some of these results are doubtful; see the notes after them.", "values": {"sites": {"Cs1": {"Vzz_1e21_V_per_m2": -5.59, "asymmetry": 0.24, "isotope": "133Cs", "quadrupole_coupling_size_MHz": 0.464, "highest_NQR_line_MHz": 0.099}, "Cs2": {"Vzz_1e21_V_per_m2": 1.87, "asymmetry": 0.45, "isotope": "133Cs", "quadrupole_coupling_size_MHz": 0.155, "highest_NQR_line_MHz": 0.033}, "Ni": {"Vzz_1e21_V_per_m2": -3.58, "asymmetry": 0.38, "isotope": "61Ni", "quadrupole_coupling_size_MHz": 14.0, "highest_NQR_line_MHz": 7.18}, "Cl1": {"Vzz_1e21_V_per_m2": 12.7, "asymmetry": 0.1, "Vzz_axis": "towards a neighbouring Ni", "isotope": "35Cl", "quadrupole_coupling_size_MHz": 25.0, "highest_NQR_line_MHz": 12.5}, "Cl2": {"Vzz_1e21_V_per_m2": 11.1, "asymmetry": 0.33, "Vzz_axis": "towards a neighbouring Ni", "isotope": "35Cl", "quadrupole_coupling_size_MHz": 21.8, "highest_NQR_line_MHz": 11.1}, "Cl3": {"Vzz_1e21_V_per_m2": 11.6, "asymmetry": 0.22, "Vzz_axis": "towards a neighbouring Ni", "isotope": "35Cl", "quadrupole_coupling_size_MHz": 22.8, "highest_NQR_line_MHz": 11.5}, "Cl4": {"Vzz_1e21_V_per_m2": 10.9, "asymmetry": 0.41, "Vzz_axis": "towards a neighbouring Ni", "isotope": "35Cl", "quadrupole_coupling_size_MHz": 21.6, "highest_NQR_line_MHz": 11.1}}}, "structure": {"cell": {"a": 12.178, "b": 7.187, "c": 10.143, "beta": 114.17}, "sites": [["Cs", "2a", 0, 0, 0], ["Cs", "4c", 0.2067, 0.0359, 0.6285], ["Ni", "4c", 0.0929, 0.5355, 0.7716], ["Cl", "4c", 0.0217, 0.2836, 0.2939], ["Cl", "4c", 0.0222, 0.7827, 0.3187], ["Cl", "4c", 0.1859, 0.5912, 0.0055], ["Cl", "4c", 0.2304, 0.5369, 0.6823]], "relaxed_in": "r²SCAN+U+rVV10 (U = 2.4 eV on Ni)", "starting_structure": "a calculated one from the Alexandria database"}, "ground_state": {"method": "r²SCAN+U+rVV10", "program": "our DFT code", "energy_above_hull_meV_per_atom": 131, "magnetic_order": "antiferromagnetic", "kind_of_order_is_decided_in_this_method": false}, "notes_on_the_results": {"notes": ["By Löwdin's projections, Cl1's p orbital along the axis of Vzz holds 1.70 electrons, and the two across it 1.88 each on average; Cl2's p orbital along the axis of Vzz holds 1.73 electrons, and the two across it 1.87 each on average; Cl3's p orbital along the axis of Vzz holds 1.72 electrons, and the two across it 1.90 each on average. These counts move charge from anions to cations, so they compare only between sites with like neighbours, and to about 0.03 electron. In our tests an imbalance of under 0.2 electron followed the gradient poorly.", "At Cs1, Cs2 and Ni, a coarser mesh of k-points may change the gradient by up to a quarter, or by 0.04 × 10²¹ V/m² where it is small.", "The remaining notes are on the crystal's structure and ground state.", "The crystal's relaxation began in space group R-3m with 13 atoms in the primitive cell, and didn't keep that symmetry.", "The magnetic order is undecided, since the lowest states are too close to rank with confidence.", "The electrons with a U may settle in several states, and this is the lowest that a search found in this cell.", "The ground state's Fermi level lies about 0.2 eV below a gap of about 1.8 eV, with 2 holes between them for every 26 atoms.", "The crystal comes out as a metal with its U, which suits insulators: a U favours moments, and an order of charges or orbitals that would open a gap can be missed."]}, "run_times": {"this_property": ["Our DFT code, r²SCAN+U+rVV10 single point with electric field gradients, 2 runs (26 atoms, spin-polarised): 2.2 min (72 k-points) and 4.8 min (144 k-points) on 16 vCPUs (Intel Xeon).", "Our DFT code, r²SCAN+U+rVV10 single point (26 atoms, 120 k-points, spin-polarised): 4.8 min on 16 vCPUs (Intel Xeon).", "Together these used 3.1 vCPU-hours."]}}